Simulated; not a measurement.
{"formula": "Na2Sr2Zn", "space_group": "I4/mmm", "property": "relaxed structure and formation energy", "method": {"name": "r²SCAN", "program": "dft", "known_error": "On alloys and other crystals with few anions or none in our tests, it missed measured formation enthalpies by 0.05 eV per atom and volumes by 1.5% on average. Its competing phases and elements may have used any of our builds. Put on one zero, their energies agreed within 0.13 meV per atom in nine of ten, but about one magnetic run in fifty ended in another state."}, "notes": ["A learned potential took the relaxation's first steps, and DFT finished it. No distortion of lower symmetry was looked for, except any that an order of spins or orbitals brings, so the crystal may be unstable against one.", "The hull is built from a list of measured and predicted phases of these elements, in the same method. Most of those were relaxed by a learned potential and then loosely by DFT, which in a few left the potential's cell as it was.", "The states at the Fermi level are averaged over about 0.1 eV.", "The formation energy is relative to bcc Na, fcc Sr (ferromagnetic in r²SCAN, unlike the real metal; the moments lower that metal by about 8 meV per Sr atom) and hcp Zn.", "Our list of phases has no other structure of this formula, so none was compared."], "values": {"formation_energy_eV_per_atom": -0.079, "energy_above_hull_meV_per_atom": 5, "cohesive_energy_eV_per_atom": 1.52, "band_gap_eV": 0.0, "states_at_fermi_level_per_eV_per_atom": 0.44, "unenhanced_sommerfeld_coefficient_mJ_per_K2_per_mol_of_atoms": 1.05, "density_g_per_cm3": 2.54, "volume_Å3_per_atom": 37.45, "magnetic_order": "none", "dimensions_of_bonding": 3, "is_polar": false, "nearest_neighbours_Å": {"Sr–Zn": 3.35, "Na–Na": 3.69}, "neighbours": {"Na": "8 Na (4 at 3.69 and 4 at 3.95 Å) and 4 Sr at 4.05 Å [cuboctahedron]", "Sr": "4 Zn at 3.35 Å, 5 Sr (1 at 3.71 and 4 at 3.95 Å) and 4 Na at 4.05 Å", "Zn": "8 Sr at 3.35 Å [cube]"}, "shortest_distances_of_other_pairs_Å": {"Zn–Zn": 3.95}, "lowest_mixture_of_other_formulas": [{"formula": "Na2Sr", "space_group": "P6_3/mmc", "share_of_atoms": 0.6, "formation_energy_eV_per_atom": -0.005, "structure_is_by_analogy": true}, {"formula": "SrZn", "space_group": "Pnma", "share_of_atoms": 0.4, "formation_energy_eV_per_atom": -0.201, "structure_is_from": "the Materials Project"}], "energy_above_that_mixture_meV_per_atom": 5}, "structure": {"cell": {"a": 3.954, "c": 23.953}, "sites": [["Na", "4e", 0, 0, 0.1998], ["Sr", "4e", 0, 0, 0.4226], ["Zn", "2a", 0, 0, 0]], "relaxed_in": "r²SCAN", "before_relaxation": {"source": "a calculated one from the Alexandria database", "space_group": "I4/mmm", "cell": {"a": 3.972, "c": 23.489}, "sites": [["Na", "4e", 0, 0, 0.2014], ["Sr", "4e", 0, 0, 0.4198], ["Zn", "2a", 0, 0, 0]]}}, "notes_on_the_results": {"notes": ["The relaxed crystal is itself among the listed phases, one from Alexandria.", "No moments survive from a start with parallel spins."]}, "run_times": {"relaxation_and_ground_state": ["The learned potential PET-MAD, first guess at the structure, which DFT may not use (5 atoms): 18 s on 4 vCPUs (AMD EPYC).", "r²SCAN single point, 3 runs (5 atoms): from 6 s (243 k-points, light settings) to 12 s (49 k-points, spin-polarised) on 4 vCPUs (Intel Xeon), summing to 28 s.", "r²SCAN relaxation (5 atoms, 200 k-points, 6 steps): 16 s on 4 vCPUs (Intel Xeon).", "r²SCAN relaxation (5 atoms, 675 k-points, 6 steps): 14 s on 16 vCPUs (Intel Xeon).", "r²SCAN single point with band energies (5 atoms, 256 k-points, bands at 119 k-points): 17 s on 4 vCPUs (Intel Xeon).", "Together these used 9.0 vCPU-minutes."]}}